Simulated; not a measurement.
{"material": "amorphous Si₇₇Al₁₅Na₈ oxide", "family": "silicate glasses and oxynitrides", "design": {"base": "Si", "second": "Al", "second_percent": 15, "third": "Na", "third_percent": 8, "fourth": null, "fourth_percent": 0, "nitrogen": 0}, "nominal_atomic_percent": {"Al": 5.35, "Na": 2.85, "O": 64.35, "Si": 27.45}, "method": "One cell of this glass, which learned potentials quenched from the melt and DFT then relaxed. One cell's values scatter about the glass's. Springs kept the hot anions from pairing. So fast a quench leaves more disorder than a real glass has, and the composition may really crystallise or unmix. VASP then calculated the cells in r²SCAN+rVV10 at one k-point, without spin. A cell counts as relaxed if no force is over 0.15 eV/Å. A learned potential proposes how the ions follow a strain or a field, and directions in which it slides are pinned. That can leave one cell's modulus a fifth too high. The moduli are Voigt's averages, an upper bound. Neighbours are counted within 1.32 times the cation's usual distance to its three nearest anions, and their means are over the cations. The mean bond length averages each kind of bond's median. The formation energy is from the elements' crystals and molecules, whose runs had their own cutoff and k-meshes, with no correction. The electrons' responses are plain r²SCAN's. The spectrum is of independent electrons on a finer mesh, with the empty bands raised by HSE06's shift. Tauc's line is fitted where α is 30,000 to 200,000 per cm, and no gap is given where it ends well below the cells' lowest transitions. The index is at 633 nm, from ε∞ in a finite field, with that spectrum's dispersion.", "check_against_measurements": {"summary": "Against measurements on dense films and bulk glasses of oxides and oxynitrides, this method's mean error, and its root-mean-square error in a change, were: density 1% low and 5% (45 cases); Young's modulus 18% low and 21% (29 cases); index 1% high and 3% (34 cases); dielectric constant κ 3% low and 37% (76 cases); Tauc gap 13% low and 23% (31 cases, and 1 with no value). Over amorphous materials of all sorts, they were 1% high and 2% for 50 bond lengths, and 1% high and 13% for 53 coordination numbers. No formation energy or thermal conductivity was compared.", "properties": {"density": {"bar": "met", "least_change_taken_as_resolved": "12%"}, "Young's modulus": {"bar": "missed, with an error in a change of 21% (23% among films), against a bar of 11% and 64% for predicting no change", "least_change_taken_as_resolved": "26%"}, "refractive index": {"bar": "missed, with an error in a change of 4.1% among films, against a bar of 3.5% and 19% for predicting no change", "least_change_taken_as_resolved": "7%"}, "dielectric constant κ": {"bar": "missed, with an error in a change of 37% (45% among films), against a bar of 15% and 90% for predicting no change", "least_change_taken_as_resolved": "45%"}, "Tauc gap": {"bar": "missed, with an error in a change of 23%, against a bar of 9% and 39% for predicting no change", "least_change_taken_as_resolved": "26%"}, "mean bond length": {"bar": "missed, with an error in a change of 2.7% among films, against a bar of 2% and 22% for predicting no change", "least_change_taken_as_resolved": "4%"}, "mean coordination number": {"bar": "missed, with an error in a change of 13% (15% among films), against a bar of 10% and 69% for predicting no change", "least_change_taken_as_resolved": "17%"}}}, "atoms_in_the_cell": {"Al": 5, "Na": 3, "O": 63, "Si": 27}, "density_g_per_cm3": 2.391, "youngs_modulus_gpa": 67.957, "mean_coordination": 4.2, "mean_bond_length_angstrom": 1.741, "formation_energy_ev_per_atom": -2.949, "bulk_modulus_gpa": 37.895, "shear_modulus_gpa": 28.289, "failures": [], "structure_from_the_learned_potential": {"cubic_cell_side_angstrom": 11.15, "positions_angstrom": {"Al": [[2.614, 7.599, 5.307], [1.043, 3.26, 4.052], [3.725, 1.539, 0.045], [6.494, 0.198, 0.38], [7.731, 7.624, 8.277]], "Na": [[3.696, 10.384, 5.662], [6.637, 4.999, 7.522], [5.819, 4.663, 1.782]], "O": [[7.834, 3.994, 3.262], [6.116, 7.354, 7.632], [3.291, 6.784, 2.352], [3.737, 0.368, 3.63], [10.087, 5.526, 2.776], [2.798, 8.758, 4.001], [10.236, 7.984, 3.614], [1.636, 1.711, 3.895], [7.679, 11.033, 6.414], [6.131, 7.039, 1.064], [4.34, 4.706, 3.428], [6.871, 11.048, 8.767], [2.038, 4.819, 7.683], [7.318, 7.275, 9.919], [2.921, 2.49, 7.095], [1.168, 0.08, 7.912], [5.44, 1.849, 7.72], [3.015, 9.356, 1.374], [6.579, 8.754, 5.514], [8.67, 9.925, 4.384], [1.231, 6.541, 3.792], [1.823, 4.297, 2.932], [9.456, 3.277, 1.394], [6.651, 9.654, 0.695], [5.803, 5.187, 10.522], [2.684, 1.345, 9.78], [5.178, 0.679, 10.33], [8.292, 1.452, 2.799], [4.523, 7.454, 10.156], [8.145, 2.36, 5.249], [1.336, 7.315, 6.398], [4.581, 4.053, 8.613], [9.708, 9.89, 2.004], [7.935, 1.194, 0.251], [2.493, 9.864, 9.88], [1.082, 10.761, 2.7], [4.888, 3.929, 6.06], [6.177, 10.919, 4.218], [4.424, 3.129, 0.065], [5.115, 8.708, 2.72], [10.492, 1.453, 6.11], [5.462, 0.75, 1.689], [0.46, 2.536, 8.096], [9.507, 3.979, 6.66], [2.294, 7.085, 8.699], [8.473, 6.266, 7.42], [3.146, 5.872, 5.014], [3.991, 10.945, 8.102], [7.743, 8.229, 2.662], [4.059, 8.156, 6.175], [3.135, 5.278, 10.474], [8.547, 9.14, 8.082], [1.958, 7.585, 11.105], [10.175, 6.043, 5.328], [9.606, 0.435, 8.266], [2.696, 1.224, 1.385], [10.273, 3.249, 4.025], [5.735, 6.241, 5.304], [10.471, 0.965, 1.174], [0.535, 9.833, 0.355], [5.879, 2.219, 3.762], [0.935, 3.647, 5.724], [10.952, 5.935, 7.917]], "Si": [[9.078, 8.978, 3.152], [2.667, 5.604, 3.321], [6.417, 8.484, 1.761], [4.632, 5.114, 4.95], [11.0, 1.068, 7.649], [4.433, 4.35, 10.212], [5.973, 6.824, 10.61], [2.51, 0.018, 8.912], [9.687, 2.767, 5.601], [1.991, 9.191, 0.115], [1.361, 6.32, 7.644], [4.403, 3.051, 7.358], [9.794, 5.602, 6.837], [7.272, 10.149, 5.133], [9.02, 1.667, 1.323], [8.246, 10.688, 7.903], [5.365, 0.524, 8.69], [3.001, 6.851, 10.113], [7.472, 2.454, 3.786], [3.515, 8.4, 2.607], [1.533, 3.376, 7.181], [10.781, 6.518, 3.913], [5.578, 7.663, 6.171], [9.412, 4.087, 2.789], [2.29, 0.727, 2.84], [11.059, 10.659, 1.59], [5.283, 0.742, 3.27]]}}, "structure_relaxed_by_dft": {"cubic_cell_side_angstrom": 11.102, "positions_angstrom": {"Al": [[2.568, 7.552, 5.259], [1.025, 3.255, 4.019], [3.712, 1.519, 0.05], [6.467, 0.184, 0.363], [7.697, 7.588, 8.245]], "Na": [[3.628, 10.338, 5.65], [6.583, 4.979, 7.543], [5.817, 4.613, 1.749]], "O": [[7.782, 4.003, 3.251], [6.07, 7.329, 7.617], [3.28, 6.761, 2.329], [3.715, 0.35, 3.616], [10.042, 5.53, 2.762], [2.759, 8.736, 3.977], [10.223, 7.986, 3.626], [1.632, 1.709, 3.893], [7.626, 11.013, 6.414], [6.126, 6.982, 1.093], [4.33, 4.674, 3.393], [6.858, 10.97, 8.768], [2.051, 4.802, 7.645], [7.3, 7.265, 9.894], [2.915, 2.461, 7.028], [1.18, 0.07, 7.849], [5.439, 1.814, 7.676], [3.011, 9.331, 1.358], [6.559, 8.728, 5.507], [8.654, 9.916, 4.392], [1.243, 6.521, 3.798], [1.799, 4.284, 2.886], [9.39, 3.297, 1.363], [6.628, 9.597, 0.702], [5.785, 5.167, 10.458], [2.688, 1.342, 9.719], [5.144, 0.657, 10.283], [8.233, 1.464, 2.761], [4.502, 7.439, 10.161], [8.097, 2.341, 5.221], [1.31, 7.296, 6.379], [4.556, 4.006, 8.575], [9.642, 9.86, 1.982], [7.899, 1.191, 0.213], [2.491, 9.812, 9.829], [1.054, 10.707, 2.708], [4.902, 3.9, 6.028], [6.164, 10.883, 4.191], [4.427, 3.104, 0.082], [5.096, 8.675, 2.73], [10.457, 1.43, 6.062], [5.436, 0.746, 1.669], [0.464, 2.526, 8.059], [9.467, 3.945, 6.637], [2.298, 7.065, 8.668], [8.423, 6.227, 7.397], [3.14, 5.828, 4.991], [3.986, 10.869, 8.045], [7.715, 8.195, 2.696], [4.024, 8.109, 6.123], [3.12, 5.247, 10.437], [8.533, 9.085, 8.018], [1.925, 7.548, 11.072], [10.125, 6.017, 5.314], [9.578, 0.437, 8.237], [2.664, 1.201, 1.372], [10.219, 3.238, 3.991], [5.725, 6.218, 5.272], [10.432, 0.995, 1.173], [0.527, 9.814, 0.344], [5.826, 2.226, 3.742], [0.926, 3.652, 5.688], [10.906, 5.893, 7.906]], "Si": [[9.051, 8.961, 3.161], [2.671, 5.568, 3.293], [6.4, 8.437, 1.782], [4.631, 5.081, 4.92], [10.964, 1.061, 7.603], [4.416, 4.318, 10.17], [5.959, 6.8, 10.585], [2.511, 0.01, 8.858], [9.64, 2.745, 5.567], [1.975, 9.158, 0.111], [1.357, 6.296, 7.622], [4.399, 3.012, 7.312], [9.748, 5.565, 6.82], [7.245, 10.126, 5.127], [8.971, 1.684, 1.291], [8.226, 10.636, 7.88], [5.356, 0.493, 8.65], [2.985, 6.824, 10.091], [7.421, 2.455, 3.764], [3.498, 8.376, 2.596], [1.536, 3.363, 7.137], [10.741, 6.508, 3.909], [5.548, 7.635, 6.145], [9.359, 4.096, 2.765], [2.268, 0.716, 2.834], [10.996, 10.63, 1.582], [5.253, 0.74, 3.25]]}}, "run_times": ["melt and quench on the learned potential PET-MAD-S 1.6 (with VASP's single points, to correct its pressure), 6 runs (98 to 99 atoms): 2,858 to 3,470 s each on 4 vCPUs (Intel Xeon).", "r²SCAN+rVV10 relaxation in VASP, 6 runs (98 to 99 atoms): 628 to 3,158 s each on 16 vCPUs (AMD EPYC).", "r²SCAN response to a field in VASP, 4 runs (98 to 99 atoms): 751 to 1,991 s each on 16 vCPUs (AMD EPYC, Intel Xeon).", "r²SCAN response to a field in VASP (again, by damped steps, as the Born charges had missed their sum rule), 3 runs (98 to 99 atoms): 2,230 to 2,301 s each on 16 vCPUs (AMD EPYC).", "r²SCAN+rVV10 force constants in VASP, 4 runs (98 to 99 atoms): 852 to 1,800 s each on 16 vCPUs (AMD EPYC, Intel Xeon).", "r²SCAN+rVV10 elastic constants in VASP, 6 runs (98 to 99 atoms): 1,684 to 2,516 s each on 16 vCPUs (AMD EPYC, Intel Xeon).", "HSE06 levels in VASP, 4 runs (98 to 99 atoms): 118 to 185 s each on 16 vCPUs (AMD EPYC).", "r²SCAN optical spectrum in VASP, 4 runs (98 to 99 atoms): 801 to 1,360 s each on 16 vCPUs (AMD EPYC, Intel Xeon)."]}